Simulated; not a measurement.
{"formula": "Lu3ScO6", "space_group": "R-3", "property": "point defect", "of": {"defect": "Zr on Sc's site", "site": ["Sc", "3b", 0, 0, 0.5]}, "method": {"name": "r²SCAN supercell at one k-point, searched from several starting structures in PBEsol, relaxed in VASP, given its energies by single points in our DFT code, corrected for its size, and set against HSE06's band edges", "program": "VASP 6.6.1 for the supercells' structures, with our DFT code for their energies, our DFT code for the band edges and the permittivity, and pydefect 0.10.1 for the correction", "known_error": "Twenty donors' levels were 0.15 eV from measured ones on average, but the seven deeper than 0.1 eV were 0.4 off and the worst 1.4; formation energies were 0.5 eV off for Schottky and Frenkel pairs, nearly all in halides, and a like calculation of neutral oxygen vacancies was 0.8 eV off. All those tests but the oxygen vacancies' had VASP's energies for the supercells, and not our DFT code's. The cells weren't relaxed again in our DFT code, which would usually change the energies only slightly. A capture's relaxation and emission peak are more sensitive to that."}, "notes": ["The remaining notes are on the crystal's structure and ground state.", "The gap in r²SCAN is typically 20 to 30% too narrow, by our tests."], "caution": "Some of these results are doubtful; see the notes after them.", "values": {"host_band_gap_eV": 5.95, "stable_charges": [1, 0, -1, -3], "further_charges_may_be_stable": true, "transition_levels": [{"charges": "+1/0", "above_valence_band_eV": 5.13, "below_conduction_band_eV": 0.82}, {"charges": "0/-1", "above_valence_band_eV": 5.33, "below_conduction_band_eV": 0.62}, {"charges": "-1/-3", "above_valence_band_eV": 5.88, "below_conduction_band_eV": 0.07}], "formation_energy_with_fermi_level_at_valence_band_top_eV": {"+1": -4.23, "0": 0.9, "-1": 6.22, "-2": 12.12, "-3": 17.98}, "formation_energy_with_fermi_level_in_mid_gap_eV": -1.25, "growth_for_these_energies": {"favours_the_defect": "most", "chemical_potentials_from_elements_at_0_K_eV": {"Zr": -0.28, "Sc": -1.35}, "in_equilibrium_with": ["solid Lu₂O₃ from the Materials Project", "solid ZrO (structure by analogy)", "solid Lu₄Zr₃O₁₂ from the Materials Project"]}, "unpaired_electrons": {"+1": 0, "0": 1, "-1": 0, "-3": 0}, "capture_of_a_carrier": {"charge_before": 0, "captures": "hole", "zero_phonon_line_eV": 5.13, "relaxation_energy_eV": 1.4, "mean_phonon_energy_meV": 51, "huang_rhys_factor": null, "classical_barrier_to_nonradiative_capture_eV": null, "emission_peak_if_radiative_eV": 3.73, "emission_width_at_300_K_eV": 0.72}}, "structure": {"cell": {"a": 9.266, "c": 10.786}, "sites": [["Lu", "18f", 0.0411, 0.2666, 0.2062], ["Sc", "3a", 0, 0, 0], ["Sc", "3b", 0, 0, 0.5], ["O", "18f", 0.0258, 0.2112, 0.4024], ["O", "18f", 0.0279, 0.1865, 0.8771]], "relaxed_in": "r²SCAN", "starting_structure": "a guess, made by putting other elements into another crystal's structure, and relaxing or resizing it with learned potentials"}, "ground_state": {"method": "r²SCAN", "program": "our DFT code", "energy_above_hull_meV_per_atom": 0, "magnetic_order": "none"}, "notes_on_the_results": {"notes": ["Charges from +1 to −3 were calculated, in a supercell of 80 atoms whose images lie 10.8 Å apart. There, at one mean-value k-point, away from Γ, VASP relaxed 20 defect structures with PBEsol, and then, with r²SCAN, the best at each charge that the defect held. A relaxation stops, often at its first step in the second functional, once it is predicted to gain under 4 meV more in the first or 8 meV in the second, and that gain is counted. One that runs out of steps may have up to 50 meV left. The size correction (after Kumagai and Oba) uses a static permittivity of 11.4 to 13.1 by axis. Of two sites it is on the one that is lowest at a charge of +1, by 0.15 eV in PBEsol. Its other charges were started only there, and on another site its levels may differ.", "Aligned by the mean electrostatic potential, HSE06's valence-band top lies 0.88 eV below r²SCAN's, and its conduction-band bottom 0.29 eV above r²SCAN's, whose gap is 4.78 eV with the supercell's settings. Unless it is said below, a deep level stays put while those edges move, so its depth changes by that edge's shift.", "The formation energies and levels are from single points in our DFT code with r²SCAN, at the same k-point, on the structures that VASP relaxed: the perfect cell's and the defect's at charges of +1, 0, −1, −2 and −3. The elements' energies are our DFT code's too, as the chemical potentials are. The structures, the spins, the orbitals that decide which states count and the relaxation that follows a capture are VASP's. So are r²SCAN's own gap and band edges above, and the energy by which the perfect crystal traps a carrier, which therefore compares only roughly with the energies here.", "The level (−1/−3) takes more than one electron at once, but there the charge −2 lies 0.02 eV higher, so near that a negative U isn't shown.", "At a charge of +1, it has 6 O at 2.11 Å, where Sc had 6 O at 2.13 Å. At a charge of 0, with one unpaired electron and 59% of the atoms' spin on one Zr, it has 6 O at 2.13 to 2.21 Å, where Sc had 6 O at 2.13 Å. At a charge of −1, it has 6 O at 2.11 to 2.27 Å, where Sc had 6 O at 2.13 Å, and lies 0.3 Å off the site. At a charge of −3, it has 6 O at 2.11 to 2.28 Å, where Sc had 6 O at 2.13 Å, and lies 0.3 Å off the site.", "At a charge of 0 the defect can capture a hole from the valence-band top, which frees 5.13 eV. The atoms then move, by 3.7 amu^½ Å in mass-weighted distance, and give 1.40 eV to phonons, so the emission peaks at 3.73 eV. Of that relaxation, 0.35 eV is the correction for the cell's size, mostly for the ions' polarisation beyond it. The motion and its forces are only those within the cell. By the forces that set off that motion, the phonons' mean energy is 51 meV. That makes the band 0.63 eV wide at half its height in the cold, and 0.72 eV at 300 K. The classical barrier to capture and the Huang–Rhys factor are too sensitive to the small forces that were left on the initial structure to be given. Any error in HSE06's gap passes into these energies. Stiff modes rule the phonons' mean energy, so a Huang–Rhys factor made from it would be a lower bound. This isn't the light of a transition within Zr's own d or f shells, which wasn't calculated. In our tests in GaN, this method's emission peaks were 0.15 to 0.9 eV too low.", "Where Zr has a partly filled d or f shell, its levels are less sure, since r²SCAN misplaces such a shell. That near the conduction-band bottom, and at so high a charge, (−1/−3) may not lie in the gap at all, given the error of the correction for the cell's size.", "O₂ is taken as no richer than at 1000 K and 1 bar, and all else is at 0 K. With the Fermi level less than 4.23 eV above the valence-band top its energy is below zero, so it would form until it had pushed the Fermi level back.", "The level (−1/−3) lies inside r²SCAN's own conduction band, and would leave the gap if it moved with that edge to HSE06's. By this method, the last electron at a charge of −3 is bound hardly more deeply, if at all, than one that traps itself in the perfect crystal, which gains 0.33 eV with its self-interaction avoided. So it may belong or pass to the host, and that charge may not be stable. The charge 0 is stable by only 0.10 eV, which is within this method's error, so it may not be stable at all. Each charge's spin was chosen at a k-point that splits degenerate levels, and in PBEsol unless another came close there, so a higher one may be the true one. Only the nearest neighbours are listed, so longer bonds may be left out. HSE06 often makes so wide a gap too narrow, by a few tenths of an eV or, in the widest, by over 2 eV, so levels may lie further from one edge or both than is given, and one just inside the true gap may be missed. The edges' error also passes into the formation energies of charged states, and of those with a shallow or localised carrier."]}, "run_times": {"this_property": ["Our DFT code, r²SCAN single point (20 atoms, 54 k-points): 12 s on 4 vCPUs (AMD EPYC).", "Our DFT code, HSE06 single point (20 atoms, 3×3×3 k-mesh): 44 s on 16 vCPUs (AMD EPYC).", "Our DFT code, r²SCAN single point with band energies (20 atoms, 81 k-points, bands at 4 k-points): 15 s on 4 vCPUs (AMD EPYC).", "Our DFT code, r²SCAN DFPT Γ-point phonons, permittivity and Born charges with their ground state (20 atoms, 54 k-points, further k-points of its own for the field's response): 61 s on 16 vCPUs (AMD EPYC).", "pydefect, finite-size charge corrections, 24 runs: 2 to 4 s each on 4 vCPUs, summing to 55 s.", "Our DFT code, r²SCAN single point, 6 runs (80 atoms, 1 k-point): from 41 s (charged cell) to 1.7 min on 4 vCPUs (Intel Xeon), summing to 6.4 min.", "Its runs, timed or not, include those on the perfect crystal, and any on an element, but not those behind its hull of competing phases."]}}